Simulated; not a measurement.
{"formula": "Ge8Se7S", "space_group": "P-1", "property": "point defect", "of": {"defect": "Se on S's site"}, "method": {"name": "DD-RSH-CAM supercell at one k-point, with the atoms relaxed from where r²SCAN+rVV10 left them after a search in PBEsol, and corrected for its size, with r²SCAN+rVV10's changes of energy in a larger supercell of 192 atoms", "program": "VASP 6.6.1, with our DFT code for the band gap and the permittivities, and pydefect 0.10.1 for the correction", "known_error": "This sort of defect wasn't checked systematically, but donors' levels deeper than 0.1 eV were 0.4 eV from measured ones on average, and anion vacancies' 0.2 eV; those tests had no larger supercell and no relaxation in the hybrid."}, "notes": ["Charges from +2 to −2 were calculated, in a supercell of 96 atoms whose images lie 12.4 Å apart. There, at one mean-value k-point, away from Γ, VASP relaxed 26 defect structures with PBEsol, and then, with r²SCAN+rVV10, the best at each charge that the defect held. A relaxation stops, often at its first step in the second functional, once it is predicted to gain under 4 meV more in the first or 8 meV in the second, and that gain is counted. One that runs out of steps may have up to 50 meV left. The size correction (after Kumagai and Oba) uses a static permittivity of 17 to 22 by axis.", "An electron that might trap itself beside it wasn't sought. Only the nearest neighbours are listed, so longer bonds may be left out."], "caution": "The crystal's structure or ground state is in some doubt; see the notes after the results.", "values": {"host_band_gap_eV": 1.41, "stable_charges": [0], "transition_levels": []}, "structure": {"cell": {"a": 8.805, "b": 8.805, "c": 11.539, "alpha": 73.81, "beta": 73.65, "gamma": 62.17}, "sites": [["Ge", "2i", 0.088, 0.2162, 0.1227], ["Ge", "2i", 0.0898, 0.4721, 0.6256], ["Ge", "2i", 0.1533, 0.0244, 0.8768], ["Ge", "2i", 0.1587, 0.7781, 0.3762], ["Ge", "2i", 0.3332, 0.7267, 0.6297], ["Ge", "2i", 0.3495, 0.4641, 0.1214], ["Ge", "2i", 0.4004, 0.2845, 0.8785], ["Ge", "2i", 0.409, 0.0274, 0.3754], ["Se", "2i", 0.0305, 0.5211, 0.1459], ["Se", "2i", 0.1023, 0.0964, 0.3512], ["Se", "2i", 0.1471, 0.1537, 0.6481], ["Se", "2i", 0.2808, 0.7701, 0.1469], ["Se", "2i", 0.358, 0.3437, 0.3496], ["Se", "2i", 0.3936, 0.4076, 0.6505], ["Se", "2i", 0.4698, 0.9778, 0.8529], ["S", "2i", 0.2156, 0.7361, 0.8467]], "relaxed_in": "r²SCAN+rVV10", "starting_structure": "an ordered model of a disordered alloy, made by putting other elements into a structure from the Materials Project or the Crystallography Open Database and relaxing it with the learned potential PET-OMat"}, "ground_state": {"method": "r²SCAN+rVV10", "program": "our DFT code", "energy_above_hull_meV_per_atom": 30, "magnetic_order": "none"}, "notes_on_the_results": {"notes": ["VASP then relaxed the perfect cell and two of the defect's structures in DD-RSH-CAM, on the same lattice but without dispersion forces. The perfect cell's atoms moved by up to 0.03 Å, which gained 0.15 eV, and the defect's structures were given the same moves beforehand. The valence-band top is the perfect cell's highest level, moved by r²SCAN's step from its k-point to the true top. The gap of 1.41 eV is DD-RSH-CAM's by our DFT code on r²SCAN's structure, plus the 0.04 eV by which relaxing widened it at the cell's k-point. DD-RSH-CAM's share of exact exchange falls from 100% at short range to 8% at long range, which is the inverse of the crystal's electronic permittivity, and is half way between at 0.4 Å.", "With r²SCAN+rVV10, VASP also relaxed the states that are stable or nearly so in a larger supercell, of 192 atoms whose images lie 16.4 Å apart, and corrected them likewise. That changed their energies by 0.00 eV at 0. DD-RSH-CAM wasn't run in that cell, and its energies at those charges are given the same changes.", "The defect is neutral at every Fermi level, with no level found in the gap. No positive state was found to be stable in the gap (though the crossing (+2/0) lies only 0.49 eV inside the valence band). No negative state was found to be stable in the gap.", "Counting from the valence-band top, the study from r²SCAN+rVV10's energies, in HSE06's gap of 1.4 eV, has no level in the gap.", "At a charge of 0, it has 3 Ge at 2.55 Å, where S had 3 Ge at 2.42 Å.", "The defect's own relaxation in DD-RSH-CAM gained 0.04 eV at +2 and 0.01 eV at 0.", "The remaining notes are on the crystal's structure and ground state.", "At its size, the gap in r²SCAN+rVV10 is typically 20 to 40% too narrow, by our tests, and can be under half the real one."]}, "run_times": {"this_property": ["Our DFT code, r²SCAN DFPT permittivity and Born charges with their ground state (32 atoms, 48 k-points, 100-point k-mesh for the density and further k-points of its own for the field's response): 9.8 min on 32 vCPUs (AMD EPYC).", "Our DFT code, RPA@r²SCAN dielectric matrix at one q-point with its ground state (32 atoms, 1 k-point, 3,118 empty bands, 100 eV screening cutoff): 2.0 min on 16 vCPUs (AMD EPYC).", "Our DFT code, DD-RSH-CAM single point (32 atoms, 12 k-points): 5.9 min on 32 vCPUs (Intel Xeon).", "Our DFT code, DD-RSH-CAM's screened stand-in single point with band energies (32 atoms, 12 k-points, bands at 9 k-points): 7.8 min on 32 vCPUs (AMD EPYC).", "Our DFT code, r²SCAN single point, 2 runs (32 atoms): 56 s (18 k-points) and 95 s (60 k-points) on 4 vCPUs (Intel Xeon).", "Our DFT code, r²SCAN single point with band energies (32 atoms, 18 k-points, bands at 68 k-points): 4 s on one H100 GPU.", "Our DFT code, r²SCAN single point with band energies, 2 runs (32 atoms): 54 s (32 k-points, bands at 4 k-points) and 77 s (18 k-points, bands at 52 k-points) on 4 vCPUs (Intel Xeon 6975P-C).", "Our DFT code, HSE06 single point with band energies (32 atoms, 12 k-points, bands at 9 k-points): 14 min on 32 vCPUs (Intel Xeon).", "Our DFT code, r²SCAN DFPT Γ-point phonons, permittivity and Born charges with their ground state (32 atoms, 48 k-points, 100-point k-mesh for the density and further k-points of its own for the field's response): 9.6 min on 32 vCPUs (AMD EPYC).", "pydefect, finite-size charge corrections, 24 runs: 2 to 4 s each on 4 vCPUs, summing to 73 s.", "Its runs, timed or not, include those on the perfect crystal, and the semilocal search for the defect's structures."]}}